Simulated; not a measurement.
{"formula": "K2S", "space_group": "Fm-3m", "property": "an insulator's quasiparticle gap, as photoemission measures it", "method": {"name": "a repeat of G₀W₀, starting from the crystal as relaxed in r²SCAN+rVV10", "program": "VASP 6.6.1", "settings": {"start": "r²SCAN"}, "as_run": ["G₀W₀ was repeated only on a coarser k-mesh and with the smaller bases, with no estimate of the repeat's own error. The corrections for finer meshes and for the largest basis are our DFT code's in both results, and are unchecked."], "by_quantity": ["band gap, least direct gap: G₀W₀ from r²SCAN"], "the_first_calculation_in_general": "One step of many-body perturbation theory corrects a starting functional's band edges for screened exchange and correlation. Excitons, phonons and spin–orbit coupling, which usually lower absorption edges, are left out. Started from r²SCAN it averaged 0.1 eV above 24 simple solids' measured gaps, and started from HSE06 0.3, scattering by 0.2. From r²SCAN, shallow filled d levels left gaps too narrow, by 1.4 eV in CuCl and 0.5 in ZnO, probably partly because our basis is incomplete. Our DFT code calculates the quasiparticle levels. Our own scripts extrapolate them in plane waves and k-points, interpolate the corrections onto the crystal's denser bands, and for heavy atoms may estimate spin–orbit coupling from its effect in r²SCAN."}, "caution": "Some of these results are doubtful; see the notes after them.", "structure": {"cell": {"a": 7.358}, "sites": [["K", "8c", 0.25, 0.25, 0.25], ["S", "4a", 0, 0, 0]], "relaxed_in": "r²SCAN+rVV10", "starting_structure": "a measured one from the Crystallography Open Database"}, "values": {"band_gap_by_G₀W₀_from_r²SCAN_in_eV": 4.43, "least_direct_gap_by_G₀W₀_from_r²SCAN_in_eV": 4.57, "excess_of_the_least_direct_gap_over_the_band_gap_by_G₀W₀_from_r²SCAN_in_eV": 0.14}, "notes_on_the_results": {"notes": ["VASP repeated G₀W₀ from r²SCAN on the ground state's structure, with its own PAW files, on 27 k-points. A band edge lies off that mesh, so the two codes are taken to differ there as they do on it. VASP also repeated the runs that extrapolate the basis, up to a cutoff of 260 eV in the screening, on a coarse mesh. The corrections for finer meshes and higher cutoffs are our DFT code's.", "Band gap by G₀W₀: 4.43 eV with VASP's runs in place of those of our DFT code, against 4.37 from our DFT code alone. The least direct gap is 4.57 eV, against 4.53.", "G₀W₀ was repeated only on a coarser k-mesh and with the smaller bases, with no estimate of the repeat's own error. The corrections for finer meshes and for the largest basis are our DFT code's in both results, and are unchecked."]}, "run_times": {"this_calculation": ["VASP, G₀W₀@r²SCAN quasiparticle energies with their ground state, 4 runs (3 atoms): from 42 s (2×2×2 k-mesh, 240 bands, 100 eV screening cutoff) to 3.1 min (2×2×2 k-mesh, 960 bands, 260 eV screening cutoff) on 16 vCPUs, summing to 5.2 min."]}}